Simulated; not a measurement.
{"material": "amorphous As₃₃Ga₁₂Se₅₅", "nominal_atomic_percent": {"As": 33.0, "Ga": 12.0, "Se": 55.0}, "how_its_cells_were_made": "A learned potential (a NEP) cooled 6 melts of about 100 atoms (starting temperature 1200 K) at 0.7 K/ps, under 0.3 GPa, and another, PET-MAD, annealed them. VASP, in r²SCAN+rVV10 without spin, then relaxed each glass's atoms and volume at 0 K. The melts were cooled under a load, which was chosen to bring six trial glasses near their measured densities. So fast a quench leaves more disorder than a real glass has, and the composition may really crystallise or unmix.", "cell": "Number 3 of 6. One cell's values scatter about the glass's.", "atoms_in_the_cell": {"As": 32, "Ga": 12, "Se": 54}, "structure": {"method": "A learned potential's quench, last relaxed in r²SCAN+rVV10 by our DFT code.", "cubic_cell_side_angstrom": 13.948, "positions_angstrom": {"As": [[3.71, 13.85, 12.56], [6.28, 11.56, 7.48], [0.23, 12.86, 12.59], [10.16, 8.01, 10.8], [9.38, 2.81, 1.23], [1.11, 5.9, 12.34], [5.78, 11.7, 10.62], [11.13, 1.43, 7.45], [9.21, 6.42, 12.42], [4.08, 13.5, 10.14], [12.06, 11.58, 1.71], [4.7, 1.93, 4.69], [4.45, 0.45, 6.72], [11.66, 6.96, 5.94], [6.83, 7.38, 12.3], [12.22, 9.15, 13.48], [13.11, 13.86, 1.84], [4.07, 9.16, 1.53], [0.34, 4.09, 10.82], [11.26, 1.6, 9.93], [9.27, 10.53, 5.87], [2.49, 9.08, 3.46], [8.07, 0.51, 6.82], [2.33, 1.36, 4.06], [0.74, 3.74, 1.24], [1.36, 12.62, 1.91], [13.54, 4.74, 4.72], [2.52, 11.87, 8.97], [12.67, 6.73, 1.83], [5.93, 8.84, 3.18], [2.06, 8.84, 7.33], [11.45, 11.97, 4.13]], "Ga": [[3.73, 5.69, 9.71], [8.67, 11.82, 2.45], [10.22, 4.04, 4.85], [12.9, 12.82, 9.2], [1.29, 4.86, 7.81], [12.74, 9.71, 6.99], [3.87, 5.53, 2.41], [7.34, 6.34, 9.16], [6.46, 10.96, 13.76], [6.81, 3.9, 6.57], [6.75, 4.52, 2.9], [7.08, 1.08, 12.78]], "Se": [[2.68, 7.21, 11.16], [7.73, 6.06, 6.87], [1.07, 11.03, 3.67], [6.32, 11.83, 2.02], [10.33, 2.75, 12.99], [10.08, 12.02, 0.5], [8.57, 2.42, 11.44], [1.73, 11.41, 13.85], [4.8, 3.39, 2.03], [7.63, 1.21, 1.14], [6.23, 13.1, 5.54], [4.47, 3.94, 5.94], [6.92, 2.05, 8.17], [5.85, 4.74, 10.09], [11.06, 13.28, 10.65], [13.09, 8.57, 4.87], [8.34, 5.03, 1.23], [3.28, 13.95, 2.2], [10.74, 7.88, 0.96], [3.67, 7.04, 0.59], [2.33, 13.69, 5.87], [12.44, 7.65, 11.57], [7.46, 12.63, 12.15], [4.93, 1.9, 12.1], [12.78, 12.06, 6.99], [4.6, 10.5, 12.32], [1.49, 0.92, 12.42], [13.27, 5.35, 9.03], [2.4, 3.56, 9.61], [0.19, 8.31, 0.75], [0.15, 8.75, 8.71], [10.6, 3.71, 7.24], [13.39, 1.29, 8.68], [4.37, 9.73, 4.82], [7.73, 8.94, 13.94], [3.06, 6.54, 7.34], [10.17, 6.37, 4.21], [7.03, 8.49, 10.15], [1.31, 5.5, 2.91], [10.43, 8.8, 7.25], [12.74, 4.78, 0.28], [13.18, 13.8, 4.21], [7.15, 9.56, 6.52], [2.39, 4.15, 13.48], [9.6, 13.47, 3.94], [7.98, 3.06, 4.5], [0.58, 11.47, 10.55], [0.86, 3.29, 6.06], [8.23, 12.64, 8.45], [12.15, 3.16, 3.62], [3.58, 9.75, 9.0], [9.49, 9.75, 3.62], [5.51, 6.46, 3.96], [9.63, 5.72, 10.13]]}}, "density": {"method": "The volume that VASP's r²SCAN+rVV10 gave after the learned potential's quench.", "known_error": "It was about 4% under the measured density in 32 chalcogenide glasses and films.", "g_per_cm3": 4.59}, "thermal_conductivity": {"method": "Calculated by the harmonic theory of Allen and Feldman, in r²SCAN+rVV10 without spin, by our plane-wave PAW DFT code. That relaxed the cell's atoms again at its volume, to 0.003 eV/Å, and found its force constants by perturbation theory, at 420 eV and Γ. They were interpolated to 4×4×4 wavevectors, with the long-ranged forces of the Born charges. A mode's diffusivity sums its couplings to the others by the heat flux, and we gave that sum's delta function a Gaussian's standard deviation of 0.43 meV, which is four spacings of the lower half of the modes. The modes have Bose–Einstein statistics, and the structure is frozen at every temperature. Anharmonicity, the long free paths of sound waves, any electrons' heat and a film's interfaces are left out.", "known_error": "It usually reads low, and it failed its check on changes. For about 35 chalcogenide glasses and films at room temperature, it gave a median of about 0.75 of the measured value, and 0.6 to 1.15 for eight in ten. Most bulk selenides read about 0.7, as did Ge₂Sb₂Te₅, the best-measured film, while one laboratory's films and two Te-rich glasses mostly read high. It followed the changes among bulk Ge–Ga–Se glasses, but among like tellurides it did worse than assuming none. Other temperatures are unchecked, and many such glasses soften or crystallise below 600 K.", "at_300_k_w_per_m_k": 0.166, "along_x_y_and_z_at_300_k_w_per_m_k": [0.174, 0.155, 0.17], "by_temperature_w_per_m_k": {"100 K": 0.148, "150 K": 0.158, "200 K": 0.163, "250 K": 0.165, "300 K": 0.166, "400 K": 0.168, "500 K": 0.168, "600 K": 0.169}}, "dielectric_response": {"method": "Perturbation theory in r²SCAN+rVV10 by our DFT code, on one shifted k-point, with the ions' part from the harmonic modes at Γ. One soft mode can dominate that part in a cell.", "known_error": "These weren't checked against measurements, and defect levels in a quenched cell's gap can inflate them. In 99 chalcogenide cells the electronic constant was a median 6% above that of a method in VASP, and the static one 9%.", "electronic_dielectric_constant": 8.53, "static_dielectric_constant": 12.9, "mean_born_charges_e": {"As": 1.37, "Ga": 2.55, "Se": -1.38}}, "run_times": ["r²SCAN+rVV10 relaxation, perturbation theory with a field and Allen–Feldman sums in our DFT code (98 atoms): 4,506 s on 16 vCPUs (AMD EPYC)."]}